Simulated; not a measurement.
{"formula": "CaFe2Si2", "space_group": "I4/mmm", "property": "core-level shift in X-ray photoemission", "of": {"line": "Ca 2p", "reference": "calcium, in space group 225"}, "method": {"name": "r²SCAN without spin–orbit coupling, with a core electron lifted to the Fermi level on one atom in a supercell of 60 atoms, and the valence electrons relaxed (ΔSCF). Our own script subtracts the reference crystal's result", "program": "VASP 6.6.1", "known_error": "Our only tests on magnets were ten lines of Fe, Co, Ni, NiO, Co₃Sn₂S₂, CuBi₂O₄ and VN (to which r²SCAN gives moments), of which divalent Cu's lay 1.5 eV below the measured one, and the others from 0.7 below to 0.4 above, while in ionic oxides without moments most lines were about 1 eV too high."}, "notes": ["A positive shift is a higher binding energy than the reference's. The initial-state part is from the level's depth in the ground state, and the screening part is positive where the hole is screened less well than in the reference. Satellites, vibrations and surfaces are left out.", "The level's depth is from the crystal's own cell, and the screening part from two runs of the supercell with the same settings, with the hole and without. There the hole's atom is a species of its own, and the others may have softer PAW files.", "The reference was calculated at its measured structure.", "The remaining notes are on the crystal's structure and ground state.", "r²SCAN puts the magnetic metals Cr, Fe and Co too low in energy beside many of their compounds, so one that has been made can seem unstable, most of all where that element is among its competing phases.", "r²SCAN can give a metal moments that are too large, or that the real one lacks, and can choose the wrong order."], "caution": "The crystal's structure or ground state is in some doubt; see the notes after the results.", "structure": {"cell": {"a": 3.896, "c": 10.415}, "sites": [["Ca", "2a", 0, 0, 0], ["Fe", "4d", 0, 0.5, 0.25], ["Si", "4e", 0, 0, 0.3796]], "relaxed_in": "r²SCAN", "starting_structure": "a calculated one from the Materials Project"}, "values": {"binding_energy_from_the_fermi_level_eV": 344.74, "binding_energy_shift_eV": -1.46, "initial_state_part_eV": -2.08, "screening_part_eV": 0.62, "counted_from": "the Fermi level", "reference_counted_from": "the Fermi level"}, "ground_state": {"method": "r²SCAN", "program": "our DFT code", "energy_above_hull_meV_per_atom": 33, "magnetic_order": "antiferromagnetic"}, "notes_on_the_results": {"notes": ["The spins were started in the crystal's antiferromagnetic order. The reference, calcium, is calculated with no moments allowed, so any shift includes what the moments themselves do.", "The remaining notes are on the crystal's structure and ground state.", "In its magnetic order, a distortion strains the crystal by up to 1.4% and shifts atoms by up to 0.08 Å, which is averaged out in the structure that is given."]}, "run_times": {"this_property": ["VASP, r²SCAN ground state with its core levels, 2 runs: 11 s (1 atom, 17×17×17 k-mesh) and 16 min (10 atoms, 675 k-points, spin-polarised) on 16 vCPUs.", "VASP, r²SCAN ΔSCF core-level binding energy from a ground state and a core-hole run, 2 runs: 15 min (27 atoms, 3×3×3 k-mesh) and 38 min (60 atoms, 30 k-points, spin-polarised) on 16 vCPUs (AMD EPYC).", "Together these used 19 vCPU-hours.", "Its runs, timed or not, include those on its reference."]}}